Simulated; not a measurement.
{"formula": "Y2AlCrO6", "space_group": "P2_1/c", "property": "surface energy and band edges", "of": {"face": "(1 0 -1)", "termination": "2 O, with O at 0.54 Å beneath it as cut"}, "method": {"name": "r²SCAN+U (U = 1 eV on Cr) on a slab, with HSE06 for the band edges that are marked so", "program": "dft", "known_error": "Magnets with a gap are untested, and on ten faces of other crystals ionisation energies were on average 0.8 eV too low in r²SCAN and 0.4 eV off in HSE06, and up to 1.7 and 1.1 too low. No slab in those tests had a U."}, "notes": ["The slab was started in the crystal's magnetic order, and no other was tried at the face.", "The band edges are the crystal's own, and leave out the face's states in the gap.", "The moments are sizes, for each element's outermost atoms, however deep those lie. Each is within a sphere whose radius is about 0.4 of its atom's shortest bond, so a change in that bond at the face changes the value by that alone.", "The cut breaks 14.8 Y–O (2.24 to 2.47 Å), 4.9 Al–O (1.91 Å) and 4.9 Cr–O (1.99 Å) bonds per nm², for the two new faces together.", "With a U, the d or f electrons at a face may have several states, and no other was sought.", "The slab is bare and stoichiometric. A learned potential (PET-OMat) chose its cut and starting positions, from which r²SCAN+U relaxed it, with its middle held. A reconstruction may have been missed.", "The remaining notes are on the crystal's structure and ground state.", "In our tests on oxides, the gap in r²SCAN with a U missed measured ones by 0.5 eV on average, and was about as often too wide as too narrow.", "r²SCAN+U can choose the wrong magnetic order, or give one to a crystal that really has none."], "caution": "The crystal's structure or ground state is in some doubt; see the notes after the results.", "values": {"surface_energy_J_per_m2": 1.81, "ionisation_energy_eV": 5.48, "electron_affinity_eV": 1.83, "ionisation_energy_hse06_eV": 6.35, "electron_affinity_hse06_eV": 1.24, "gap_at_face_eV": 2.41, "empty_surface_states_below_conduction_bottom_eV": 1.24, "tensile_surface_stress_averaged_over_directions_N_per_m": 2.0, "outer_atoms_move_out_from_slab_middle_A": {"O": -0.18}, "moment_within_spheres_of_topmost_atoms_μB": {"Cr": 2.33}, "their_moment_within_spheres_in_the_crystal_μB": {"Cr": 2.4}}, "structure": {"cell": {"a": 5.217, "b": 5.436, "c": 9.102, "beta": 124.91}, "sites": [["Y", "4e", 0.265, 0.0611, 0.75], ["Al", "2a", 0, 0, 0], ["Cr", "2d", 0.5, 0, 0.5], ["O", "4e", 0.1481, 0.0293, 0.2442], ["O", "4e", 0.2447, 0.7068, 0.051], ["O", "4e", 0.3443, 0.1963, 0.049]], "relaxed_in": "r²SCAN+U (U = 1 eV on Cr)", "starting_structure": "a calculated one from the Open Quantum Materials Database", "slab": {"atoms": 120, "thickness_A": 15.7, "surface_cell": {"a": 9.23, "b": 9.23, "gamma": 107.9}}}, "ground_state": {"method": "r²SCAN+U", "program": "dft", "energy_above_hull_meV_per_atom": 3, "magnetic_order": "antiferromagnetic", "kind_of_order_is_decided_in_this_method": false}, "notes_on_the_results": {"notes": ["The remaining notes are on the crystal's structure and ground state.", "The magnetic order is undecided, since the lowest states are too close to rank with confidence.", "The gap depends on the order: in r²SCAN+U and on the same k-points, another state, with a net moment of 3.0 μB per formula unit, has a gap that is 0.23 eV narrower."]}, "run_times": {"this_property": ["The learned potential PET-OMat, first guess at the structure, which DFT may not use (40 atoms): 11 s on 4 vCPUs (AMD EPYC).", "The learned potential PET-OMat, screening and relaxations of candidate slabs, 5 runs: from 1.7 min (at most 96 atoms, 1 face) to 14 min (at most 200 atoms, 10 faces) on 16 vCPUs (AMD EPYC), summing to 23 min.", "r²SCAN+U relaxation in a fixed cell, 6 runs (spin-polarised, cell with vacuum): from 67 s (80 atoms, 4 k-points, 5 steps) to 5.6 min (240 atoms, 4 k-points, 4 steps) on 16 vCPUs (AMD EPYC), summing to 19 min.", "r²SCAN+U single point, 16 runs (spin-polarised): from 23 s (40 atoms, 40 k-points) to 5.5 min (120 atoms, 8 k-points, cell with vacuum) on 16 vCPUs (AMD EPYC), summing to 33 min.", "r²SCAN+U single point, 2 runs (120 atoms, 55 k-points, spin-polarised, cell with vacuum): 15 to 19 min each on 32 vCPUs (AMD EPYC).", "r²SCAN+U single point with band energies, 5 runs (spin-polarised): from 13 s (40 atoms, 12 k-points, bands at 1 k-point) to 12 min (240 atoms, 4 k-points, bands at 14 k-points, cell with vacuum) on 16 vCPUs (AMD EPYC), summing to 23 min.", "HSE06 single point with band energies (40 atoms, 12 k-points, bands at 2 k-points, spin-polarised): 68 s on 16 vCPUs (AMD EPYC).", "HSE06 single point, 3 runs (spin-polarised, cell with vacuum): from 3.2 min (80 atoms, 4 k-points) to 11 min (160 atoms, 2 k-points) on 16 vCPUs (AMD EPYC), summing to 19 min.", "Together these used 49 vCPU-hours.", "These runs were for 5 cuts of its faces together."]}}